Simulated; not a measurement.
{"formula": "La3InO6", "space_group": "Cmc2_1", "property": "point defect", "of": {"defect": "interstitial H"}, "method": {"name": "DD-RSH-CAM supercell at one k-point, with the atoms held where r²SCAN left them after a search in PBEsol, and corrected for its size", "program": "VASP 6.6.1, with our DFT code for the band gap and the permittivities, and pydefect 0.10.1 for the correction", "known_error": "Hydrogen's levels were 0.13 eV from measured ones on average in eight semiconductors, though in wide gaps it came out deep where a shallow state is also seen."}, "notes": ["Charges from +1 to −1 were calculated, in a supercell of 60 atoms whose images lie 9.6 Å apart. There, at one mean-value k-point, away from Γ, VASP relaxed eleven defect structures with PBEsol, and then, with r²SCAN, the best at each charge that the defect held. A relaxation stops, often at its first step in the second functional, once it is predicted to gain under 4 meV more in the first or 8 meV in the second, and that gain is counted. One that runs out of steps may have up to 50 meV left. The size correction (after Kumagai and Oba) uses a static permittivity of 17.3 to 18.4 by axis.", "VASP then ran DD-RSH-CAM on four of the defect's structures and on the perfect cell, with the atoms held. Those are the states that were stable in r²SCAN or might become so, and the hybrid hasn't tested any other charge. The valence-band top is the perfect cell's highest level, moved by r²SCAN's step from its k-point to the true top, and the gap of 5.4 eV is DD-RSH-CAM's by our DFT code. DD-RSH-CAM's share of exact exchange falls from 100% at short range to 24% at long range, which is the inverse of the crystal's electronic permittivity, and is half way between at 0.3 Å.", "Only its likeliest places were calculated, so a lower one may have been missed. Only the nearest neighbours are listed, so longer bonds may be left out.", "In our tests on nine oxides of Zn, Cd or main-group metals, DD-RSH-CAM's gap was always wider than the measured one, by 0.7 eV on average. So this gap may be too wide, and levels may lie nearer one edge or both than is given.", "The remaining notes are on the crystal's structure and ground state.", "The gap in r²SCAN is typically 20 to 30% too narrow, by our tests."], "structure": {"cell": {"a": 9.466, "b": 11.902, "c": 5.842}, "sites": [["La", "4a", 0, 0.1034, 0], ["La", "8b", 0.1958, 0.3934, 0.0432], ["In", "4a", 0, 0.314, 0.5678], ["O", "4a", 0, 0.2823, 0.2256], ["O", "4a", 0, 0.4681, 0.734], ["O", "8b", 0.1594, 0.0135, 0.2732], ["O", "8b", 0.1595, 0.2365, 0.7569]], "relaxed_in": "r²SCAN", "starting_structure": "a calculated one from the Alexandria database"}, "values": {"host_band_gap_eV": 5.44, "stable_charges": [1, -1], "transition_levels": [{"charges": "+1/-1", "above_valence_band_eV": 4.24, "below_conduction_band_eV": 1.2}]}, "ground_state": {"method": "r²SCAN", "program": "our DFT code", "energy_above_hull_meV_per_atom": 29, "magnetic_order": "none"}, "notes_on_the_results": {"notes": ["As the Fermi level rises through the gap, the defect's charge goes from +1 to −1. (+1/−1) lies 4.24 eV above the valence-band top and 1.20 eV below the conduction-band bottom. It takes more than one electron at once (negative U), and there the charge 0 lies 0.65 eV higher.", "Counting from the valence-band top, the study from r²SCAN's energies, in HSE06's gap of 4.3 eV, has (+1/−1) at 3.15 eV. That puts (+1/−1) 1.13 eV below HSE06's conduction-band bottom.", "At a charge of +1, it has 2 O at 1.17 to 1.25 Å. At a charge of −1, it has 1 In at 1.83 Å and 2 La at 2.39 to 2.45 Å."]}, "run_times": {"this_property": ["Our DFT code, r²SCAN DFPT permittivity and Born charges with their ground state (20 atoms, 32 k-points, further k-points of its own for the field's response): 21 s on 16 vCPUs (AMD EPYC).", "Our DFT code, RPA@r²SCAN dielectric matrix at one q-point with its ground state (20 atoms, 2 k-points, 1,373 empty bands, 150 eV screening cutoff): 35 s on 16 vCPUs (AMD EPYC).", "Our DFT code, DD-RSH-CAM single point (20 atoms, 16 k-points): 57 s on 16 vCPUs (Intel Xeon 6975P-C).", "Our DFT code, DD-RSH-CAM's screened stand-in single point with band energies (20 atoms, 16 k-points, bands at 2 k-points): 1.8 min on 16 vCPUs (Intel Xeon).", "Our DFT code, r²SCAN single point (20 atoms, 32 k-points): 20 s on 4 vCPUs (Intel Xeon Platinum 8488C).", "Our DFT code, HSE06 single point with band energies (20 atoms, 16 k-points, bands at 2 k-points): 47 s on 16 vCPUs (AMD EPYC 9R45).", "Our DFT code, r²SCAN single point with band energies (20 atoms, 54 k-points, bands at 4 k-points): 64 s on 4 vCPUs (AMD EPYC 7R43).", "Our DFT code, r²SCAN DFPT Γ-point phonons, permittivity and Born charges with their ground state (20 atoms, 32 k-points, further k-points of its own for the field's response): 1.7 min on 16 vCPUs (AMD EPYC).", "pydefect, finite-size charge corrections, 21 runs: 2 to 5 s each on 4 vCPUs, summing to 69 s.", "Its runs, timed or not, include those on the perfect crystal, and the semilocal search for the defect's structures."]}}